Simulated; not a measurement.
{"material": "amorphous As₁₀Se₆₂Te₂₈", "family": "infrared chalcogenide glasses", "design": {"base": "Se", "second": "Te", "second_percent": 28, "third": "As", "third_percent": 10, "fourth": null, "fourth_percent": 0}, "nominal_atomic_percent": {"As": 10.0, "Se": 62.0, "Te": 28.0}, "method": "One cell of this glass. A learned potential (a NEP) made a melt of about 100 atoms at 1400 K. The DFT code then cooled it on r²SCAN+rVV10's own forces, from 1200 to 300 K at 14 K/ps under 0.3 GPa, at Γ, with large-core PAW datasets, a cutoff of 300 eV, a smearing of 0.15 eV, steps of 10 fs and a loose convergence of the electrons. It then relaxed the atoms and the volume at 0 K, with its usual datasets. One cell's values scatter about the glass's. The load was chosen to bring six trial glasses near their measured densities when a learned potential cooled them. So fast a quench leaves more disorder than a real glass has, and the composition may really crystallise or unmix. The DFT code calculated the cells in r²SCAN+rVV10 at Γ, without spin. A cell counts as relaxed if no force is over 0.15 eV/Å. A learned potential proposes how the ions follow a strain or a field, and directions in which it slides are pinned. That can leave one cell's modulus a fifth too high. The moduli are Voigt's averages, an upper bound. Neighbours are counted within 0.4 Å of the sum of their covalent radii but not across four-membered rings, and their means are over the atoms. The mean bond length averages each kind of bond's median. The formation energy is from the elements' crystals, in the same build and at the same cutoff but on their own k-meshes, with no correction. The electrons' responses are plain r²SCAN's. ε∞ and the Born charges are by perturbation theory, on a shifted 2×2×2 mesh. The spectrum is the DFT code's, of independent electrons on a 2×2×2 mesh, with the empty bands raised by HSE06's shift. Tauc's line is fitted where α is 100,000 to 400,000 per cm. The index is at 1550 nm, from that spectrum alone. The index leaves out the defects' absorption, below the Tauc gap or under 0.25 eV in r²SCAN. From that cut up to the foot of the range of Tauc's fit, or to 0.2 eV above the cut if that is higher, ε₂ is capped by a curve of Tauc's form, (1 − cut/E)², which is scaled to meet the spectrum there, so that ε₂ falls to zero with no step. That shape is a choice. The cut, and the share of ε₂ that the cap keeps, are the whole glass's. A nearly gapless cell's index can be a fifth from the others'. In plain r²SCAN this cell's gap is 0.66 eV at Γ, but 0.59 eV on the spectrum's mesh, so a gap at Γ overstates its band gap.", "check_against_measurements": "None of these values has been checked against measurements.", "atoms_in_the_cell": {"As": 10, "Se": 62, "Te": 28}, "density_g_per_cm3": 4.853, "youngs_modulus_gpa": null, "mean_coordination": 2.24, "mean_bond_length_angstrom": 2.511, "formation_energy_ev_per_atom": 0.063, "static_dielectric_constant": 13.738, "refractive_index": 3.23, "tauc_gap_ev": 1.014, "bulk_modulus_gpa": null, "shear_modulus_gpa": null, "electronic_dielectric_constant": 10.351, "hse06_gap_between_levels_at_gamma_ev": 0.919, "failures": [], "structure_relaxed_by_dft": {"cubic_cell_side_angstrom": 14.666, "positions_angstrom": {"As": [[11.78, 14.63, 6.745], [12.217, 13.331, 8.808], [11.043, 1.989, 1.319], [6.76, 6.346, 11.016], [4.981, 12.984, 4.717], [0.41, 4.063, 6.484], [9.331, 8.585, 7.78], [8.353, 12.76, 7.087], [1.196, 9.465, 13.623], [13.646, 13.407, 13.559]], "Se": [[7.387, 10.165, 14.439], [10.426, 12.87, 5.864], [7.292, 9.645, 4.447], [4.561, 7.903, 0.798], [12.614, 3.939, 6.964], [3.378, 3.367, 5.407], [4.693, 3.166, 11.134], [8.713, 1.309, 13.102], [1.631, 1.449, 11.714], [11.672, 7.069, 2.626], [0.447, 0.359, 2.291], [5.128, 3.416, 7.077], [2.806, 1.137, 5.487], [1.784, 3.983, 2.544], [8.151, 14.2, 14.523], [12.787, 10.492, 3.802], [13.227, 6.041, 10.086], [6.435, 2.046, 9.989], [8.185, 12.093, 10.906], [5.917, 4.863, 1.641], [11.124, 4.209, 12.791], [8.735, 14.633, 8.602], [7.373, 13.386, 4.961], [4.766, 7.197, 6.747], [2.699, 12.701, 13.125], [13.593, 0.383, 9.661], [14.088, 8.964, 0.541], [6.648, 7.622, 3.451], [0.637, 6.167, 13.236], [13.14, 3.603, 1.19], [9.659, 4.049, 1.377], [2.694, 7.178, 5.563], [9.643, 9.655, 4.398], [7.662, 9.789, 10.837], [0.873, 7.38, 1.602], [8.902, 0.202, 1.983], [6.445, 1.694, 6.163], [12.524, 11.685, 12.419], [13.822, 12.138, 7.421], [1.284, 11.659, 14.66], [10.06, 8.025, 12.76], [12.398, 0.859, 12.99], [4.127, 10.286, 10.11], [10.412, 0.542, 11.681], [11.536, 1.501, 3.592], [1.248, 3.008, 8.456], [4.893, 1.268, 2.909], [10.188, 5.363, 3.268], [7.59, 4.762, 12.676], [9.828, 6.707, 9.255], [2.392, 11.412, 6.979], [11.839, 13.194, 0.915], [2.99, 12.084, 9.17], [5.806, 4.066, 14.079], [7.172, 9.296, 8.58], [0.695, 5.547, 10.912], [1.117, 12.308, 3.92], [10.084, 1.508, 7.468], [10.19, 11.367, 2.881], [7.951, 5.325, 9.185], [0.467, 10.061, 4.368], [4.696, 5.31, 10.226]], "Te": [[0.961, 0.69, 7.505], [2.458, 2.913, 0.404], [5.394, 12.063, 2.272], [10.978, 9.867, 9.367], [2.805, 8.899, 2.368], [7.083, 2.43, 2.09], [6.02, 13.197, 11.675], [11.054, 10.886, 0.29], [11.982, 3.871, 10.282], [11.85, 6.327, 6.433], [0.844, 13.709, 11.381], [2.355, 8.412, 10.294], [6.418, 5.871, 5.348], [11.91, 6.464, 13.52], [5.056, 14.563, 9.521], [0.167, 9.911, 11.254], [14.085, 2.468, 3.254], [2.968, 5.211, 13.493], [8.681, 8.077, 0.307], [5.124, 9.336, 13.465], [13.031, 9.659, 7.575], [4.208, 14.291, 1.097], [13.393, 13.015, 3.314], [13.621, 6.735, 4.321], [0.945, 6.519, 7.284], [0.014, 2.351, 13.583], [4.608, 10.697, 5.941], [8.272, 2.637, 4.711]]}}, "notes_on_the_results": {"why_null": "Values of youngs_modulus_gpa, bulk_modulus_gpa and shear_modulus_gpa that aren't known to be sound are left out."}, "run_times": ["melt and quench on a learned NEP in LAMMPS, and an anneal on PET-MAD-S 1.6, of which only 4 hot melts are used here, 6 runs (100 atoms): 1,015 to 2,062 s each on 4 vCPUs (AMD EPYC).", "r²SCAN+rVV10 dynamics in the DFT code, for one of a quench's four stages, 16 runs (100 atoms): 180 to 327 s each on one H100.", "r²SCAN+rVV10 relaxation, 4 runs (100 atoms): 130 to 228 s each on 8 vCPUs (AMD EPYC).", "r²SCAN optical spectrum and HSE06 levels in the DFT code, 4 runs (100 atoms): 133 to 194 s each on 16 vCPUs (AMD EPYC).", "r²SCAN+rVV10 elastic constants in the DFT code, with the ions' moves proposed by the learned potential PET-MAD-S 1.6, 4 runs (100 atoms): 222 to 827 s each on 16 vCPUs (AMD EPYC, Intel Xeon).", "r²SCAN response to a field in the DFT code, 4 runs (100 atoms): 21 to 32 s each on one H100.", "r²SCAN+rVV10 force constants in the DFT code, along moves proposed by the learned potential PET-MAD-S 1.6, 4 runs (100 atoms): 188 to 294 s each on 16 vCPUs (AMD EPYC, Intel Xeon)."]}